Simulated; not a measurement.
{"fragment": "Al(CH2CHCH2)(N(CH3)2)", "formula": "AlC5H11N", "face": "RhAl(110)", "about": "Part of a network of reactions for the thermal atomic layer deposition of RhAl on itself. The slab was cut from the crystal at rev-vdW-DF2's lattice (a = 2.990 Å), and is 6.4 Å thick, with its lowest 50% of atoms held and Al and Rh outermost. In rev-vdW-DF2 it had the lowest surface energy of 8 endings of 5 low-index faces that aren't polar, each in its smallest cell, at chemical potentials midway between those of the film's equilibria with its two neighbouring solids. In rev-vdW-DF2's tests of this slab with Cl, CO and an adatom, a finer k-mesh than the energies' moved an energy of adsorption by up to 0.04 eV (2.3%), a wider cell (where the site was the same) by 0.009 eV (0.5%), and more held layers by 0.06 eV (3.7%), where the percentages are of those energies' mean size.", "method": "Plane-wave PAW DFT. rev-vdW-DF2 made the structures and vibrations, from starts that learned potentials proposed, and r²SCAN+rVV10, optB88-vdW and RPBE are single points on those structures. optB88-vdW is close kin to rev-vdW-DF2, so their agreement shows little, and RPBE has no dispersion, so it binds large fragments too weakly. A star marks what is adsorbed. Each fragment is alone in its cell on a clean face, where a film that grows is crowded and rough. Energies are electronic, with no zero-point energy unless they say so. The slab is Al32Rh32, with its lowest 32 atoms held, in a cell of 1.01 nm² by 25 Å, with a dipole correction. Its k-mesh is 2×2 shifted for structures and 3×3 for energies, which are extrapolated from a Gaussian smearing of 0.2 eV. Each energy had a search for lower electronic states. rev-vdW-DF2's also tested for a magnet, and the other methods have spin only where it found one. Free molecules and solids were relaxed in rev-vdW-DF2 too, in cells and meshes of their own, and each method has one cutoff for them and the slab. Atoms count as bonded within 1.22 times the sum of their covalent radii plus 0.1 Å, and hollows of different stacking aren't told apart. Wavenumbers are with the slab held still, so by the reduced mass the stretch of a bond to one of its atoms is too low, by up to about half where that atom is much the lighter.", "search": "The learned potential PET-MAD relaxed 112 starts, which were made by docking it at random sites. It then tried 96 changes to the lowest. Another learned potential relaxed 144 more starts. DFT relaxed 5 of the proposed structures.", "known_errors": ["Against 9 binding energies of H, O and small molecules on Ru, Rh and Ir, derived from measurements, the mean absolute error was 0.33 eV (29% of the mean size) in rev-vdW-DF2, 0.49 (43%) in r²SCAN+rVV10, 0.33 (29%) in optB88-vdW and 0.29 (25%) in RPBE. In rev-vdW-DF2, all of them were too strong. RPBE's error is mostly that of NH₃ and two alkanes, which it binds too weakly or not at all. In rev-vdW-DF2, 7 differences between them of over 0.2 eV (0.61 on average) were 25% off, and 100% had the right sign. So rev-vdW-DF2 missed our pass mark (0.2 eV and 25%, with differences under 50% off and 85% right in sign). Trends between faces are barely tested. No measured case had a halogen, a precursor or a large ligand, or was on Mo or a compound.", "In all 26 whole reactions that were checked against tabulated enthalpies (of metal halides, carbonyls and RuO₄), all four methods put the way from the gaseous precursor to the film too far uphill, by a mean 1.6 to 1.9 eV a molecule (47% to 57% of the mean size). Their spread doesn't show this error, and how it's shared among the steps is unknown.", "A random 75 early fragments were searched again, about three times as hard and from another seed. In rev-vdW-DF2 that found a state over 0.1 eV lower (3% of a mean formation energy) in 6 of them, by at most 0.8 eV. The larger ones among them had had about 50 to 65 starts on PET-MAD, where later ones have 112."], "first_starts_that_became_something_else_on_PET-MAD": {"Al(N(CH3)2)* + CH2CHCH2*": 1}, "formation_energy_eV": {"reaction": "Al(solid) + 5 CH4(g) + NH3(g) → Al(CH2CHCH2)(N(CH3)2)* + 6 H2(g)", "rev-vdW-DF2": 2.33, "r²SCAN+rVV10": 2.75, "optB88-vdW": 2.08, "RPBE": 4.47, "range": "2.39 eV, 82% of their mean size (0.67 eV without RPBE)", "signs": "agree"}, "in_rev-vdW-DF2": {"bonded": "Al to 2 Al and 2 Rh; C to 1 Rh; N to 1 Al", "bonds_to_the_slab_Å": {"Al1–Rh(s)": [2.47, 2.52], "Al1–Al(s)": [2.72, 2.85], "C2–Rh(s)": [2.46], "N14–Al(s)": [2.11]}, "own_bonds_Å": {"C2–C5": 1.39, "Al1–C7": 2.07, "C5–C7": 1.45, "Al1–N14": 1.94, "C10–N14": 1.48, "N14–C15": 1.48}, "bader_charge_e": 0.5, "bader_charges_e": {"Al1": 1.99, "C2": -0.14, "C5": -0.04, "C7": -0.55, "C10": 0.29, "N14": -1.48, "C15": 0.3}, "work_function_eV": {"clean": 5.05, "with_it": 3.91}, "d_band_centre_of_the_bonded_atoms_when_clean_eV": -1.61, "largest_move_of_a_slab_atom_Å": 0.44, "wavenumbers_cm-1": "79 79 85 115 122 133 169 188 194 228 245 264 271 305 353 398 415 497 525 621 669 794 890 923 933 978 996 1022 1077 1099 1136 1186 1205 1249 1349 1379 1405 1409 1424 1432 1441 1447 1498 2886 2890 2935 2939 2946 2963 2976 2978 2992 3010 3081", "poses_and_their_eV_above_it_on_the_structures_mesh": [["Al to 2 Al and 2 Rh; C to 1 Rh; N to 1 Al", 0.0], ["Al to 2 Al and 2 Rh; C to 1 Rh; N to 1 Al", 0.07], ["Al to 1 Al and 2 Rh; C to 1 Rh (×2)", 0.34], ["Al to 1 Al and 2 Rh; C to 1 Rh (×2); N to 1 Rh", 0.43]], "structure_Å": "Al1 0.00 0.00 1.84; C2 -3.73 0.88 2.35; H3 -4.02 -0.14 2.61; H4 -4.54 1.61 2.26; C5 -2.48 1.35 2.75; H6 -2.30 2.42 2.63; C7 -1.39 0.56 3.28; H8 -1.70 -0.41 3.69; H9 -0.78 1.13 4.00; C10 1.22 -2.27 3.21; H11 0.96 -2.05 4.26; H12 2.08 -2.95 3.20; H13 0.37 -2.78 2.74; N14 1.53 -1.02 2.48; C15 2.60 -0.30 3.20; H16 3.53 -0.89 3.19; H17 2.31 -0.12 4.25; H18 2.79 0.67 2.72; Al(s) 1.93 -1.30 0.43; Al(s) -1.58 1.25 -0.17; Rh(s) 0.98 1.20 -0.14; Rh(s) -0.72 -1.21 -0.19; Rh(s) -4.15 1.21 -0.05"}, "run_times": ["a search for a fragment's poses with the learned potential PET-MAD (82 atoms): 764 s on 16 vCPUs (AMD EPYC).", "relaxations with a learned potential, and not DFT (82 atoms): 34 s on one shared H100.", "rev-vdW-DF2 relaxation of a slab, 6 runs (64 to 82 atoms): 21 to 759 s each on 16 vCPUs (AMD EPYC, Intel Xeon).", "rev-vdW-DF2 single point on a slab, with a search for lower electronic states, 3 runs (64 to 82 atoms): 12 to 184 s each on 16 vCPUs (AMD EPYC).", "r²SCAN+rVV10 single point on a slab, with a search for lower electronic states, 2 runs (64 to 82 atoms): 72 to 83 s each on 16 vCPUs (AMD EPYC).", "optB88-vdW single point on a slab, with a search for lower electronic states, 2 runs (64 to 82 atoms): 21 to 39 s each on 16 vCPUs (AMD EPYC).", "RPBE single point on a slab, with a search for lower electronic states, 2 runs (64 to 82 atoms): 18 to 27 s each on 16 vCPUs (AMD EPYC).", "rev-vdW-DF2 force constants of an adsorbate by finite differences in the DFT code, 3 runs (82 atoms): 474 to 1,182 s each on 16 vCPUs (AMD EPYC, Intel Xeon)."]}